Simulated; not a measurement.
{"series": "Wet etching of Sn(CH₃)(OH)₂–OSn(OH)₂CH₃, with 3 further water molecules", "what_changes": "the etchant", "about": "These values are gathered from the members' own records, and the series may have further members that aren't given here. A pair of members is compared in the methods that have both. The methods disagree on it if two put it in opposite orders, each by more than any stated margin, and it's otherwise too close to tell if one is within that margin. Signs are counted likewise. A percentage is null where the mean size is within the margin. Agreement between methods doesn't show that they're right.", "quantities": [{"quantity": "the free-energy barrier at 25 °C, in kJ/mol, as the largest rise from the separate reactants, their complex or an intermediate", "methods_and_checks": ["Each cluster is a free molecule, whose name gives the bond that breaks after a dash, or as atoms 1 and 2 of its SMILES, and one step's rate isn't a film's etch rate. The functionals' values are def2-TZVPD single points by PySCF 2.15.1, in SMD water unless another continuum is named, on B3LYP-D4's structures, which a learned potential proposed, and with B3LYP-D4's vibrations. Any CCSD(T) is Psi4 1.11's DLPNO, with MP2's correction to the basis limit and ωB97M-V's solvation. The separate reactants are the cluster alone, and the etchant with its waters, each at 1 mol/L but for water, which is pure. Every method's barrier is along the path whose top is the lowest found by ωB97M-V, though it may start from a minimum beside that path, and every method's highest free energy is on that same path, which needn't be the lowest by the other methods. These calculations missed their check against measurements. ωB97M-V's barriers are 13 kJ/mol (17%) off on average for molecules in water, and order 49 of 53 clearly different pairs rightly, but its differences are about as far off as the measured ones are large. Against films' etch rates it's 27 kJ/mol (30%) off for Si, Ge and their compounds, and 44 (54%) too low for metals' oxides. It orders only 24 of 35 clear pairs of films rightly, and wrongly makes nitride faster than silica in dilute HF, and Ge slower than Si in H₂O₂.", "A metal starts with at most four neighbours here, fewer than it has in many solids, and so may react far more easily than its film. Its levels include its uptake of water, which is taken to be fast, so they aren't like for like with a nonmetal's. It can take up only the case's own few waters, which it shares with any second metal, so it may still have too few.", {"for": ["OH⁻", "water, helped by NH₃"], "about": "Water's own path also runs in such a bath, so a barrier above water's doesn't mean that this etchant slows the step."}, {"for": ["two HF", "HF with H₃O⁺", "HF₂⁻ with NH₄⁺", "H₂SO₄", "HCl", "HBr"], "about": "The etchant's parts start together, and the cost of bringing them together from a dilute bath is left out."}], "members": [{"member": "water", "note": "Hydrolysis.", "ωB97M-V": 19.7, "PBE0-D3(BJ)": 22.6, "r²SCAN-D4": 17.3, "ωB97M-V in C-PCM": 22.2}, {"member": "OH⁻", "note": "Hydrolysis. Its record lists a doubt.", "ωB97M-V": 33.6, "PBE0-D3(BJ)": 27.2, "r²SCAN-D4": 33.1, "LC-ωPBE-D3(BJ)": 29.8, "ωB97M-V in C-PCM": 39.2}, {"member": "HF", "note": "Binding first.", "ωB97M-V": 25.2, "r²SCAN-D4": 25.2, "LC-ωPBE-D3(BJ)": 26.2, "ωB97M-V in C-PCM": 27.6}, {"member": "F⁻", "note": "Binding first.", "ωB97M-V": 28.1, "PBE0-D3(BJ)": 32.7, "r²SCAN-D4": 30.1, "LC-ωPBE-D3(BJ)": 28.7, "ωB97M-V in C-PCM": 38.6}, {"member": "HF₂⁻", "note": "Binding first.", "ωB97M-V": 26.7, "PBE0-D3(BJ)": 25.8, "r²SCAN-D4": 33.9, "LC-ωPBE-D3(BJ)": 27.7, "ωB97M-V in C-PCM": 34.0}, {"member": "two HF", "note": "Binding first. Its zero leaves out the coming together of HF and HF from a dilute bath, whose free energy is +4 kJ/mol by ωB97M-V at 1 mol/L, from three waters round each.", "ωB97M-V": 36.0, "PBE0-D3(BJ)": 29.6, "r²SCAN-D4": 37.1, "LC-ωPBE-D3(BJ)": 37.5, "ωB97M-V in C-PCM": 43.8}, {"member": "HF with H₃O⁺", "note": "Binding first. Its zero leaves out the coming together of HF and H₃O⁺ from a dilute bath, whose free energy is +21 kJ/mol by ωB97M-V at 1 mol/L, from three waters round each. Its record lists a doubt.", "ωB97M-V": 33.9, "PBE0-D3(BJ)": 36.5, "r²SCAN-D4": 31.6, "LC-ωPBE-D3(BJ)": 36.5, "ωB97M-V in C-PCM": 36.7}, {"member": "HF₂⁻ with NH₄⁺", "note": "Binding first. Its zero leaves out the coming together of HF₂⁻ and NH₄⁺ from a dilute bath, whose free energy is +11 kJ/mol by ωB97M-V at 1 mol/L, from three waters round each.", "ωB97M-V": 31.7, "PBE0-D3(BJ)": 27.8, "r²SCAN-D4": 35.5, "LC-ωPBE-D3(BJ)": 33.3, "ωB97M-V in C-PCM": 33.9}, {"member": "H₃PO₄", "note": "Binding first. Its record lists a doubt.", "ωB97M-V": 26.2, "r²SCAN-D4": 30.9, "LC-ωPBE-D3(BJ)": 28.1, "ωB97M-V in C-PCM": 20.4}, {"member": "H₂PO₄⁻", "note": "Binding first. Its record lists a doubt.", "ωB97M-V": 23.0, "PBE0-D3(BJ)": 26.1, "r²SCAN-D4": 25.5, "LC-ωPBE-D3(BJ)": 23.5, "ωB97M-V in C-PCM": 18.5}, {"member": "H₂SO₄", "note": "Binding first. Its zero leaves out the coming together of HSO₄⁻ and H₃O⁺ from a dilute bath, whose free energy is +21 kJ/mol by ωB97M-V at 1 mol/L, from three waters round each.", "ωB97M-V": 30.7, "PBE0-D3(BJ)": 25.1, "r²SCAN-D4": 28.8, "LC-ωPBE-D3(BJ)": 27.8, "ωB97M-V in C-PCM": 37.5}, {"member": "HCl", "note": "Binding first. Its zero leaves out the coming together of Cl⁻ and H₃O⁺ from a dilute bath, whose free energy is +22 kJ/mol by ωB97M-V at 1 mol/L, from three waters round each. Its record lists a doubt.", "ωB97M-V": 17.9, "PBE0-D3(BJ)": 20.0, "r²SCAN-D4": 19.2, "LC-ωPBE-D3(BJ)": 16.3, "ωB97M-V in C-PCM": 19.0}, {"member": "HBr", "note": "Binding first. Its zero leaves out the coming together of Br⁻ and H₃O⁺ from a dilute bath, whose free energy is +25 kJ/mol by ωB97M-V at 1 mol/L, from three waters round each.", "ωB97M-V": 21.7, "PBE0-D3(BJ)": 25.8, "r²SCAN-D4": 21.2, "LC-ωPBE-D3(BJ)": 22.2, "ωB97M-V in C-PCM": 28.1}, {"member": "Cl⁻", "note": "Binding first.", "ωB97M-V": 25.9, "PBE0-D3(BJ)": 28.4, "r²SCAN-D4": 28.0, "LC-ωPBE-D3(BJ)": 26.0, "ωB97M-V in C-PCM": 31.4}, {"member": "NH₃", "note": "Binding first.", "ωB97M-V": 23.8, "PBE0-D3(BJ)": 27.9, "r²SCAN-D4": 28.1, "LC-ωPBE-D3(BJ)": 26.4, "ωB97M-V in C-PCM": 26.1}, {"member": "water, helped by NH₃", "note": "Hydrolysis.", "ωB97M-V": 33.3, "PBE0-D3(BJ)": 38.2, "r²SCAN-D4": 31.0, "LC-ωPBE-D3(BJ)": 36.6, "ωB97M-V in C-PCM": 31.6}, {"member": "HO₂⁻, keeping its O–O bond", "note": "Binding first. Its record lists a doubt.", "ωB97M-V": 34.9, "PBE0-D3(BJ)": 31.8, "r²SCAN-D4": 24.2, "LC-ωPBE-D3(BJ)": 35.3, "ωB97M-V in C-PCM": 36.0}, {"member": "H₂O₂, keeping its O–O bond", "note": "Binding first.", "ωB97M-V": 13.6, "PBE0-D3(BJ)": 20.4, "r²SCAN-D4": 17.5, "LC-ωPBE-D3(BJ)": 15.7}, {"member": "acetic acid", "note": "Binding first. Its record lists a doubt.", "ωB97M-V": 34.1, "PBE0-D3(BJ)": 29.4, "r²SCAN-D4": 37.5, "LC-ωPBE-D3(BJ)": 34.6, "ωB97M-V in C-PCM": 40.0}, {"member": "oxalic acid", "note": "Binding first. Its record lists a doubt.", "ωB97M-V": 31.6, "PBE0-D3(BJ)": 33.0, "r²SCAN-D4": 37.8, "LC-ωPBE-D3(BJ)": 33.3, "ωB97M-V in C-PCM": 35.9}]}, {"quantity": "the path's highest free energy above the separate reactants at 25 °C, in kJ/mol", "methods_and_checks": ["Each cluster is a free molecule, whose name gives the bond that breaks after a dash, or as atoms 1 and 2 of its SMILES, and one step's rate isn't a film's etch rate. The functionals' values are def2-TZVPD single points by PySCF 2.15.1, in SMD water unless another continuum is named, on B3LYP-D4's structures, which a learned potential proposed, and with B3LYP-D4's vibrations. Any CCSD(T) is Psi4 1.11's DLPNO, with MP2's correction to the basis limit and ωB97M-V's solvation. The separate reactants are the cluster alone, and the etchant with its waters, each at 1 mol/L but for water, which is pure. Every method's barrier is along the path whose top is the lowest found by ωB97M-V, though it may start from a minimum beside that path, and every method's highest free energy is on that same path, which needn't be the lowest by the other methods. These calculations missed their check against measurements. ωB97M-V's barriers are 13 kJ/mol (17%) off on average for molecules in water, and order 49 of 53 clearly different pairs rightly, but its differences are about as far off as the measured ones are large. Against films' etch rates it's 27 kJ/mol (30%) off for Si, Ge and their compounds, and 44 (54%) too low for metals' oxides. It orders only 24 of 35 clear pairs of films rightly, and wrongly makes nitride faster than silica in dilute HF, and Ge slower than Si in H₂O₂.", "A metal starts with at most four neighbours here, fewer than it has in many solids, and so may react far more easily than its film. Its levels include its uptake of water, which is taken to be fast, so they aren't like for like with a nonmetal's. It can take up only the case's own few waters, which it shares with any second metal, so it may still have too few.", {"for": ["OH⁻", "water, helped by NH₃"], "about": "Water's own path also runs in such a bath, so a barrier above water's doesn't mean that this etchant slows the step."}, {"for": ["two HF", "HF with H₃O⁺", "HF₂⁻ with NH₄⁺", "H₂SO₄", "HCl", "HBr"], "about": "The etchant's parts start together, and the cost of bringing them together from a dilute bath is left out."}], "members": [{"member": "water", "ωB97M-V": 3.9, "PBE0-D3(BJ)": 12.7, "r²SCAN-D4": -7.0, "LC-ωPBE-D3(BJ)": 7.5, "ωB97M-V in C-PCM": -5.7}, {"member": "OH⁻", "ωB97M-V": -26.2, "PBE0-D3(BJ)": -18.0, "r²SCAN-D4": -30.5, "LC-ωPBE-D3(BJ)": -21.8, "ωB97M-V in C-PCM": -37.9}, {"member": "HF", "ωB97M-V": -8.7, "r²SCAN-D4": -11.4, "LC-ωPBE-D3(BJ)": -5.8, "ωB97M-V in C-PCM": -13.2}, {"member": "F⁻", "ωB97M-V": 17.2, "PBE0-D3(BJ)": 25.5, "r²SCAN-D4": 10.1, "LC-ωPBE-D3(BJ)": 24.8, "ωB97M-V in C-PCM": 5.6}, {"member": "HF₂⁻", "ωB97M-V": 6.8, "r²SCAN-D4": -10.4, "LC-ωPBE-D3(BJ)": 15.5, "ωB97M-V in C-PCM": -12.0}, {"member": "two HF", "ωB97M-V": -23.5, "PBE0-D3(BJ)": -6.0, "r²SCAN-D4": -24.5, "LC-ωPBE-D3(BJ)": -14.9, "ωB97M-V in C-PCM": -23.3}, {"member": "HF with H₃O⁺", "ωB97M-V": -52.1, "PBE0-D3(BJ)": -32.7, "r²SCAN-D4": -51.8, "LC-ωPBE-D3(BJ)": -43.1, "ωB97M-V in C-PCM": -64.2}, {"member": "HF₂⁻ with NH₄⁺", "ωB97M-V": -0.2, "PBE0-D3(BJ)": -0.3, "r²SCAN-D4": -8.9, "LC-ωPBE-D3(BJ)": -0.5, "ωB97M-V in C-PCM": -6.3}, {"member": "H₃PO₄", "ωB97M-V": -21.2, "r²SCAN-D4": -30.3, "LC-ωPBE-D3(BJ)": -17.7, "ωB97M-V in C-PCM": -27.6}, {"member": "H₂PO₄⁻", "ωB97M-V": -8.1, "PBE0-D3(BJ)": -2.9, "r²SCAN-D4": -18.4, "LC-ωPBE-D3(BJ)": -8.8, "ωB97M-V in C-PCM": -16.4}, {"member": "H₂SO₄", "ωB97M-V": -53.1, "PBE0-D3(BJ)": -40.6, "r²SCAN-D4": -56.3, "LC-ωPBE-D3(BJ)": -49.3, "ωB97M-V in C-PCM": -60.3}, {"member": "HCl", "ωB97M-V": -36.0, "r²SCAN-D4": -33.9, "LC-ωPBE-D3(BJ)": -28.9, "ωB97M-V in C-PCM": -51.6}, {"member": "HBr", "ωB97M-V": -37.5, "PBE0-D3(BJ)": -25.4, "r²SCAN-D4": -36.3, "LC-ωPBE-D3(BJ)": -31.4, "ωB97M-V in C-PCM": -52.2}, {"member": "Cl⁻", "ωB97M-V": 9.9, "PBE0-D3(BJ)": 18.0, "r²SCAN-D4": 1.8, "LC-ωPBE-D3(BJ)": 15.6, "ωB97M-V in C-PCM": -2.3}, {"member": "NH₃", "ωB97M-V": 4.4, "PBE0-D3(BJ)": 16.3, "r²SCAN-D4": 2.0, "LC-ωPBE-D3(BJ)": 9.5, "ωB97M-V in C-PCM": -8.0}, {"member": "water, helped by NH₃", "ωB97M-V": 0.3, "PBE0-D3(BJ)": 8.0, "r²SCAN-D4": -14.8, "LC-ωPBE-D3(BJ)": 1.8, "ωB97M-V in C-PCM": -11.5}, {"member": "HO₂⁻, keeping its O–O bond", "ωB97M-V": -9.6, "PBE0-D3(BJ)": -2.5, "r²SCAN-D4": -26.3, "LC-ωPBE-D3(BJ)": -4.3, "ωB97M-V in C-PCM": -29.6}, {"member": "H₂O₂, keeping its O–O bond", "ωB97M-V": 0.0, "PBE0-D3(BJ)": 10.6, "r²SCAN-D4": -11.4, "LC-ωPBE-D3(BJ)": 4.5, "ωB97M-V in C-PCM": -7.6}, {"member": "acetic acid", "ωB97M-V": -7.3, "PBE0-D3(BJ)": -1.6, "r²SCAN-D4": -13.4, "LC-ωPBE-D3(BJ)": -4.5, "ωB97M-V in C-PCM": -11.2}, {"member": "oxalic acid", "ωB97M-V": -13.7, "PBE0-D3(BJ)": -2.3, "r²SCAN-D4": -24.1, "LC-ωPBE-D3(BJ)": -8.9, "ωB97M-V in C-PCM": -8.2}]}, {"quantity": "the free energy of the whole reaction with the neutral reagent, between separate molecules with no explicit water at 25 °C, in kJ/mol", "methods_and_checks": ["Each cluster is a free molecule, whose name gives the bond that breaks after a dash, or as atoms 1 and 2 of its SMILES, and one step's rate isn't a film's etch rate. The functionals' values are def2-TZVPD single points by PySCF 2.15.1, in SMD water unless another continuum is named, on B3LYP-D4's structures, which a learned potential proposed, and with B3LYP-D4's vibrations. Any CCSD(T) is Psi4 1.11's DLPNO, with MP2's correction to the basis limit and ωB97M-V's solvation. The separate reactants are the cluster alone, and the etchant with its waters, each at 1 mol/L but for water, which is pure.", "Against eight measured equilibria, ωB97M-V's net reactions are 28 kJ/mol (109%) too favourable for the four in which HF replaces a borate's OH, and 6 (47%) off on average for the rest.", {"for": ["HF"], "about": "Against the NBS tables (Wagman et al., J. Phys. Chem. Ref. Data 11, Suppl. 2, 1982), ωB97M-V in SMD hydrates a lone HF 14 kJ/mol (43%) too weakly, and a water 4 kJ/mol (16%) too strongly, which by itself makes the side with HF too high."}], "members": [{"member": "water", "ωB97M-V": -11.7, "PBE0-D3(BJ)": -11.6, "r²SCAN-D4": -9.1, "LC-ωPBE-D3(BJ)": -14.0, "CCSD(T)": -6.3, "ωB97M-V in C-PCM": -7.2}, {"member": "HF", "ωB97M-V": -47.1, "PBE0-D3(BJ)": -45.8, "r²SCAN-D4": -46.9, "LC-ωPBE-D3(BJ)": -49.8, "CCSD(T)": -39.0, "ωB97M-V in C-PCM": -39.1}, {"member": "H₃PO₄", "ωB97M-V": -28.2, "PBE0-D3(BJ)": -31.0, "r²SCAN-D4": -27.5, "LC-ωPBE-D3(BJ)": -30.4, "CCSD(T)": -24.6, "ωB97M-V in C-PCM": -17.8}, {"member": "HCl", "ωB97M-V": -75.0, "PBE0-D3(BJ)": -80.1, "r²SCAN-D4": -73.5, "LC-ωPBE-D3(BJ)": -75.0, "CCSD(T)": -68.9, "ωB97M-V in C-PCM": -67.1}, {"member": "HBr", "ωB97M-V": -83.9, "PBE0-D3(BJ)": -91.1, "r²SCAN-D4": -83.2, "LC-ωPBE-D3(BJ)": -84.1, "CCSD(T)": -78.7, "ωB97M-V in C-PCM": -76.5}, {"member": "NH₃", "ωB97M-V": 19.4, "PBE0-D3(BJ)": 17.8, "r²SCAN-D4": 25.1, "LC-ωPBE-D3(BJ)": 16.4, "CCSD(T)": 23.2, "ωB97M-V in C-PCM": 25.6}, {"member": "H₂O₂, keeping its O–O bond", "ωB97M-V": -0.4, "PBE0-D3(BJ)": 0.1, "r²SCAN-D4": -1.4, "LC-ωPBE-D3(BJ)": -0.4, "CCSD(T)": 4.6, "ωB97M-V in C-PCM": 4.4}, {"member": "acetic acid", "ωB97M-V": -17.0, "PBE0-D3(BJ)": -15.9, "r²SCAN-D4": -15.1, "LC-ωPBE-D3(BJ)": -18.2, "CCSD(T)": -10.4, "ωB97M-V in C-PCM": -13.6}, {"member": "oxalic acid", "ωB97M-V": -24.3, "PBE0-D3(BJ)": -25.6, "r²SCAN-D4": -23.7, "LC-ωPBE-D3(BJ)": -25.9, "CCSD(T)": -20.9, "ωB97M-V in C-PCM": -18.4}], "agreement": {"margin": 4.0, "all methods": {"on_each_member's_sign": {"agree": 8, "disagree": 0, "too_close_to_tell": 1}, "on_each_pair's_order": {"agree": 35, "disagree": 0, "too_close_to_tell": 1}}, "PBE0-D3(BJ) against ωB97M-V": {"on_each_member's_sign": {"agree": 8, "disagree": 0, "too_close_to_tell": 1}, "on_each_pair's_order": {"agree": 35, "disagree": 0, "too_close_to_tell": 1}, "mean_difference": -1.67, "mean_absolute_difference_as_percent_of_the_mean_size": 6.8, "mean_absolute_difference_in_changes_between_members_as_percent_of_their_mean_size": 8.5}, "r²SCAN-D4 against ωB97M-V": {"on_each_member's_sign": {"agree": 8, "disagree": 0, "too_close_to_tell": 1}, "on_each_pair's_order": {"agree": 35, "disagree": 0, "too_close_to_tell": 1}, "mean_difference": 1.43, "mean_absolute_difference_as_percent_of_the_mean_size": 4.9, "mean_absolute_difference_in_changes_between_members_as_percent_of_their_mean_size": 5.2}, "LC-ωPBE-D3(BJ) against ωB97M-V": {"on_each_member's_sign": {"agree": 8, "disagree": 0, "too_close_to_tell": 1}, "on_each_pair's_order": {"agree": 35, "disagree": 0, "too_close_to_tell": 1}, "mean_difference": -1.47, "mean_absolute_difference_as_percent_of_the_mean_size": 4.3, "mean_absolute_difference_in_changes_between_members_as_percent_of_their_mean_size": 3.5}, "CCSD(T) against ωB97M-V": {"on_each_member's_sign": {"agree": 8, "disagree": 0, "too_close_to_tell": 1}, "on_each_pair's_order": {"agree": 35, "disagree": 0, "too_close_to_tell": 1}, "mean_difference": 5.24, "mean_absolute_difference_as_percent_of_the_mean_size": 15.4, "mean_absolute_difference_in_changes_between_members_as_percent_of_their_mean_size": 4.6}, "ωB97M-V in C-PCM against ωB97M-V": {"on_each_member's_sign": {"agree": 8, "disagree": 0, "too_close_to_tell": 1}, "on_each_pair's_order": {"agree": 35, "disagree": 0, "too_close_to_tell": 1}, "mean_difference": 6.5, "mean_absolute_difference_as_percent_of_the_mean_size": 19.1, "mean_absolute_difference_in_changes_between_members_as_percent_of_their_mean_size": 6.4}}}]}